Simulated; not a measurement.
{"formula": "Sr3Pd2As3", "space_group": "Cmcm", "property": "plasma frequency and Fermi velocity", "method": {"name": "r²SCAN+rVV10", "program": "The DFT code and BoltzTraP2 26.3.1", "known_error": "In our tests on 28 metals, its plasma frequencies missed the measured ones by 13% in the median and were mostly too high, most of all in the magnets Fe and FeSn, at 1.7 and 2.6 times the measured."}, "notes": ["BoltzTraP2 interpolated the bands from 114 irreducible k-points. The sums over the Fermi surface are at 300 K, without spin–orbit coupling. The plasma frequency is Drude's, unscreened. All electrons are taken to have one mean free path λ, which isn't calculated. Correlations that make electrons heavier are left out."], "values": {"plasma_frequency_eV": 2.26, "rms_fermi_velocity_1e5_m_per_s": 4.18, "resistivity_times_mean_free_path_1e-16_ohm_m2": 45.0, "lowest_plasma_frequency_eV": 1.07, "highest_plasma_frequency_eV": 3.35, "resistivity_times_mean_free_path_along_best_axis_1e-16_ohm_m2": 22.9, "resistivity_times_mean_free_path_along_worst_axis_1e-16_ohm_m2": 106}, "structure": {"cell": {"a": 4.333, "b": 11.256, "c": 15.919}, "sites": [["Sr", "4c", 0, 0.0686, 0.25], ["Sr", "8f", 0, 0.3575, 0.0934], ["Pd", "8f", 0, 0.3544, 0.6204], ["As", "4c", 0, 0.7808, 0.25], ["As", "8f", 0, 0.0808, 0.0534]], "relaxed_in": "r²SCAN+rVV10", "starting_structure": "a calculated one from the Alexandria database"}, "ground_state": {"method": "r²SCAN+rVV10", "program": "dft", "energy_above_hull_meV_per_atom": 25, "magnetic_order": "none"}, "notes_on_the_results": {"notes": ["The plasma frequency is 3.35 eV along a, 1.70 along c and 1.07 along b, with a root mean square of 2.26. On their own k-mesh, these sums have 0.27 states per eV and atom at the Fermi level.", "The resistivity times λ is 22.9 × 10⁻¹⁶ Ω m² along a, 73.9 along c and 106 along b, with a harmonic mean of 45.0."]}, "run_times": {"this_property": ["r²SCAN+rVV10 single point with band energies, 3 runs (16 atoms, 120 k-points): from 24 s (bands at 50 k-points) to 37 s (bands at 320 k-points) on 16 vCPUs, summing to 89 s.", "BoltzTraP2, band interpolation and Boltzmann transport, 2 runs (16 atoms, 6 bands): 3 s (50 irreducible k-points) and 4 s (114 irreducible k-points) on 4 vCPUs (AMD EPYC).", "Together these used 24 vCPU-minutes."]}}